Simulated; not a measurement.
{"formula": "AgCrP2Se6", "space_group": "C2", "property": "band gap and magnetic moments under pressure", "method": {"name": "r²SCAN+rVV10, from cells of slightly less and more volume with the shape and atoms relaxed, at 0 K", "program": "dft", "known_error": "In our tests of r²SCAN on nine mostly stiff crystals without moments, the gap's dE/d ln V was on average 1.0 eV from the measured one and its dE/dP 7 meV per GPa, though a soft crystal's error per GPa can be many times that, and those tests say nothing of a magnet's slopes."}, "notes": ["Its molecules, chains or layers are only weakly bound to one another, so the modulus, and any slope per GPa, is rough.", "The remaining notes are on the crystal's structure and ground state.", "Without a U, the gap in r²SCAN+rVV10 of a compound with moments on an open d shell can be several times too narrow.", "r²SCAN+rVV10 can choose the wrong magnetic order, or give one to a crystal that really has none."], "caution": "The crystal's structure or ground state is in some doubt; see the notes after the results.", "structure": {"cell": {"a": 6.32, "b": 10.955, "c": 7.023, "beta": 106.64}, "sites": [["Ag", "2a", 0, 0, 0], ["Cr", "2a", 0, 0.6656, 0], ["P", "4c", 0.0521, 0.3329, 0.1639], ["Se", "4c", 0.2192, 0.5093, 0.2534], ["Se", "4c", 0.2257, 0.6744, 0.7499], ["Se", "4c", 0.2442, 0.8143, 0.2503]], "relaxed_in": "r²SCAN+rVV10", "starting_structure": "a calculated one from the Materials Project"}, "values": {"gap_slope_with_pressure_meV_per_GPa": -85.3, "gap_slope_with_log_volume_eV": 2.21, "least_direct_gap_slope_with_log_volume_eV": 1.19, "log_moment_slope_with_log_volume": 0.21, "hydrostatic_bulk_modulus_GPa": 26.0}, "ground_state": {"method": "r²SCAN+rVV10", "program": "dft", "energy_above_hull_meV_per_atom": 0, "band_gap_eV": 0.82, "magnetic_order": "ferromagnetic", "kind_of_order_is_decided_in_this_method": false}, "notes_on_the_results": {"notes": ["With 2% less and more volume (steps of 0.02 in ln V), and the shape and atoms relaxed, in the same magnetic order, the pressure changes by +0.57 and −0.46 GPa, which is a bulk modulus of 26.0 GPa. Each 1% of volume changes a by 0.16%, b by 0.14% and c by 0.65%, and the angles too.", "The r²SCAN+rVV10 gap changes by −47 meV when squeezed and by +41 meV when stretched, so dE/d ln V is 2.21 eV and dE/dP is −85.3 meV per GPa.", "The least direct gap changes by −25 meV when squeezed and by +22 meV when stretched, so its dE/d ln V is 1.19 eV and its dE/dP is −45.7 meV per GPa.", "The integral of the spin density's size, which is 0.38 μB per atom, changes by −0.43% when squeezed and by +0.40% when stretched, so d ln m/d ln V is 0.21. The net moment doesn't change.", "The remaining notes are on the crystal's structure and ground state.", "The magnetic order is undecided, since the lowest states are too close to rank with confidence.", "The gap depends on the order: in r²SCAN+rVV10 and on the same k-points, another state, with opposed spins and no net moment, has a gap that is 0.11 eV wider."]}, "run_times": {"this_property": ["r²SCAN+rVV10 relaxation in a fixed cell, 9 runs (10 atoms, 180 k-points, spin-polarised): from 22 s (1 step) to 80 s (6 steps) on 16 vCPUs (AMD EPYC), summing to 6.8 min.", "r²SCAN+rVV10 single point with band energies, 3 runs (10 atoms, 180 k-points, bands at 62 k-points, spin-polarised): 26 to 30 s each on 16 vCPUs (AMD EPYC), summing to 83 s.", "Together these used 2.2 vCPU-hours."]}}